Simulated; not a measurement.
{"step": "the O vacancy + H₂ → 2 H on its cations", "site": "a vacancy of O", "place": "0.6 Å into the amorphous ZrO₂ from interface 1, amorphous ZrO₂ under amorphous Al₂O₃", "stack": "amorphous ZrO₂ on amorphous Al₂O₃", "series": ["the reactions of one O vacancy (at O210, a vacancy of O) in a stack of amorphous ZrO₂ on amorphous Al₂O₃, by the reagent", "the step the O vacancy + H₂ → 2 H on its cations, at the O vacancy of amorphous ZrO₂ in a stack of amorphous ZrO₂ on amorphous Al₂O₃, by its depth at interface 1, amorphous ZrO₂ under amorphous Al₂O₃"], "model": "The clean cell has 250 atoms and is 11.0 × 11.0 Å in the plane. It repeats 12 Å of amorphous ZrO₂ and 11 Å of amorphous Al₂O₃, with no vacuum. The periodic stack has 12 Å of amorphous ZrO₂ and 11 Å of amorphous Al₂O₃, with two abrupt interfaces and no hydrogen. Both glasses were melted and quenched together, with walls to keep their cations from mixing, on the learned potential NEP89, and then annealed on the learned potential PET-MAD, while a restraint kept the layers from polarising along the normal. This one was chosen from 8 that r²SCAN relaxed, by their energies, gaps, built-in fields and odd coordinations. It was made with Hf, of which Zr then replaced all. r²SCAN aged it by keeping whichever of 294 local disturbances lowered it, and relaxed its atoms and its period at a fixed area. The glass rearranged a little on that replacement, with atoms moving by up to 1.3 Å. It is one model of many possible local structures.", "method": "Plane-wave PAW DFT in our DFT code, with waves that fade out about a cutoff of 510 eV and end at 561, the one k-point (¼, ¼, ¼) and 0.01 eV of Gaussian smearing. A model of springs sketched routes for this step, with its possible partners and the sides from which they meet. A learned potential followed those, and proposed 3 routes. The meta-GGA r²SCAN took a single point at each one's top, and relaxed the ends of each, with all atoms free in a fixed lattice. It ran a climbing-image nudged elastic band of five inner images on 2 of them, and the one with about the lowest top is given, with a preference for the named bonds and for low ends. The screened hybrid HSE06 then relaxed that route's ends and band again. The values in the double range-separated hybrid HISS are single points on HSE06's structures. The values in r²SCAN+rVV10 and the GGA RPBE are single points on r²SCAN's structures. The periodic images of each stage's fitted dipole are removed by this study's own model of layered dielectrics. Every functional's start, top and end were solved with a search for lower electronic states. This is one step at one site of one model, and another mechanism can be lower. The energies have no vibrations, tunnelling or temperature.", "known_errors": "Against 10 measured activation energies of H₂'s reaction with dangling bonds and of the H's loss, with zero-point terms, HSE06 was 0.35 eV off on average (16% of their size). That missed our marks, but beat predicting no change between like cases. The others' mean misses were: HISS 0.36 eV (17%), r²SCAN 0.39 eV (18%). At the Si and Ge of a channel, its barriers counted from H₂ in the gas were on average 0.33 eV too low (21%), and its energies to free an H atom 0.48 eV too high (18%). Some of the measured barriers count from H₂ dissolved in the oxide, which could move that first error by 0.1 eV (6%) either way. Those are all in Si, SiGe, SiC or SiO₂, and no other material's, passivant's or step's energy was checked. In 162 cases drawn at random, a wider search from another seed found a top over 0.1 eV lower in r²SCAN for 11, by up to 1.05 eV (65% of its barrier). In 124 cases, VASP's r²SCAN barrier on the same structures differed by 0.01 eV on average (0.9%). A site alone was relaxed once from the clean stack's structure, with no search for lower forms. ", "notes": ["In HSE06 and r²SCAN the start's H₂ is stretched, so it is bound to the site and not free.", "In HSE06 and r²SCAN the program warned that an end may lie above its minimum, which would make the barrier from it too low.", "In HSE06 and r²SCAN the start lies under 0.03 eV below the top, and so is hardly a minimum.", "In HSE06 the path from the start has to climb at least 0.42 eV out of a well past the top, which is more than its barrier. So no rate is given that way.", "In HSE06 the path passes a well of at least 0.42 eV, so it is more than one step, and only one of its tops was climbed.", "In r²SCAN the path from the start has to climb at least 0.39 eV out of a well past the top, which is more than its barrier. So no rate is given that way.", "In r²SCAN the path passes a well of at least 0.39 eV, so it is more than one step, and only one of its tops was climbed."], "conventions": "The reaction energy is the end's less the start's. Each is this route's own local minimum, with the reactants or the products side by side, and their lowest form can lie well under it. Atoms keep their numbers in the clean stack, but for added ones and the site's own H, which follow those, and z runs across the layers. Each near atom is given in one periodic image, so a bond may cross the cell's edge. An IAO charge is an atom's charge in our DFT code's intrinsic atomic orbitals.", "bonds_in_HSE06": {"broken": ["H251–H252"], "formed": ["Zr2–H252", "Zr12–H251", "Zr17–H251", "Zr17–H252"]}, "barrier_eV": {"HSE06": 0.02, "HISS": 0.02, "r²SCAN": 0.01, "r²SCAN+rVV10": 0.01, "RPBE": 0.03}, "reverse_barrier_eV": {"HSE06": 1.18, "HISS": 1.31, "r²SCAN": 1.12, "r²SCAN+rVV10": 1.11, "RPBE": 0.99}, "reaction_energy_eV": {"HSE06": -1.17, "HISS": -1.29, "r²SCAN": -1.11, "r²SCAN+rVV10": -1.1, "RPBE": -0.96}, "eV over the neutral site alone and H₂ in the gas": {"start": {"HSE06": 0.56, "HISS": 0.54, "r²SCAN": 0.48, "r²SCAN+rVV10": 0.36, "RPBE": 0.85}, "top": {"HSE06": 0.58, "HISS": 0.56, "r²SCAN": 0.49, "r²SCAN+rVV10": 0.38, "RPBE": 0.88}, "end": {"HSE06": -0.61, "HISS": -0.75, "r²SCAN": -0.63, "r²SCAN+rVV10": -0.74, "RPBE": -0.11}}, "agreement_of_the_functionals": {"spread_of_the_barrier": "0.02 eV, where HSE06's barrier is 0.02 eV", "all_give_the_reaction_energy_one_sign": true}, "paths": {"HSE06": {"distance_along_it_angstrom": [0.0, 0.46, 1.7, 2.26, 3.48, 4.7, 5.65], "uncorrected_energy_eV": [0.0, 0.02, -1.18, -1.08, -0.76, -1.1, -1.17], "lengths_angstrom": {"Zr2–H252": [3.14, 2.76, 1.93, 1.88, 1.85, 1.88, 1.9], "Zr12–H251": [2.91, 2.85, 2.58, 2.48, 2.18, 2.04, 2.05], "Zr17–H251": [2.93, 2.89, 2.18, 2.1, 2.17, 2.15, 2.0], "Zr17–H252": [3.66, 3.64, 3.81, 3.82, 3.3, 2.12, 2.04], "H251–H252": [0.79, 0.8, 1.73, 1.94, 2.03, 1.78, 1.86]}}, "r²SCAN": {"distance_along_it_angstrom": [0.0, 0.43, 1.41, 2.01, 3.2, 4.49, 5.45], "uncorrected_energy_eV": [0.0, 0.01, -0.81, -1.1, -0.71, -1.01, -1.11], "lengths_angstrom": {"Zr2–H252": [3.12, 2.77, 1.99, 1.91, 1.87, 1.89, 1.9], "Zr12–H251": [2.85, 2.8, 2.58, 2.39, 2.2, 2.02, 2.05], "Zr17–H251": [2.9, 2.85, 2.36, 2.14, 2.17, 2.14, 2.0], "Zr17–H252": [3.62, 3.6, 3.69, 3.86, 3.38, 2.16, 2.06], "H251–H252": [0.8, 0.82, 1.43, 1.95, 2.01, 1.78, 1.87]}}}, "hydrogen's_vibrations_in_r²SCAN": {"moving_atoms_with_all_others_held": ["H251", "H252"], "harmonic_modes_per_cm": {"start": [417, 470, 674, 864, 1028, 3337], "top": [218, 425, 682, 948, 1099, 3050], "end": [728, 918, 1166, 1194, 1337, 1532], "H₂ in the gas": [4437]}, "note": "The top's unstable mode needs atoms that are held here, so it isn't among these, and the top's zero-point term keeps a mode too many.", "zero_point_energy_to_add_eV": {"barrier": {"H": -0.023, "D": -0.016}, "top_over_H₂_in_the_gas": {"H": 0.12, "D": 0.09}, "reverse_barrier": {"H": -0.028, "D": -0.02}, "reaction_energy": {"H": 0.005, "D": 0.004}}}, "rates": {"about": "Estimates as (kT/h) exp(−barrier/kT), with any zero-point term above, and with no entropy or tunnelling. They are for atoms that already lie as at that end, so the supply of a reactant isn't in them. A barrier under 0.15 eV has none, nor has a path with no top between its ends, or an end that is held or that lies over a dip. The isotope ratio is from the harmonic partition functions of the modes above. An error of 0.1 eV is a factor of 18 at 125 °C, and of 6 at 400 °C.", "reverse at 125 °C": {"log10_per_second": {"HSE06": -1.7, "HISS": -3.3, "r²SCAN": -0.9, "r²SCAN+rVV10": -0.8, "RPBE": 0.7}, "spread_in_decades": 4.0, "rate_over_that_with_D_for_every_moving_H": 0.9}, "reverse at 400 °C": {"log10_per_second": {"HSE06": 4.5, "HISS": 3.5, "r²SCAN": 5.0, "r²SCAN+rVV10": 5.0, "RPBE": 5.9}, "spread_in_decades": 2.4, "rate_over_that_with_D_for_every_moving_H": 0.9}}, "electrons_in_HSE06": {"gap of amorphous ZrO₂, eV": 5.06, "start": {"iao_charges": {"H251": 0.02, "H252": -0.05, "Zr2": 1.28, "Zr17": 1.49, "Zr12": 1.48}, "localised orbitals over the valence edge of amorphous ZrO₂": [{"eV": 3.26, "spin": "both", "filling": 1.0, "largest_shares": {"Zr2": 0.23, "Zr17": 0.16, "H251": 0.15, "Zr12": 0.1}}, {"eV": 5.16, "spin": "both", "filling": 0.0, "largest_shares": {"Zr2": 0.1, "Zr17": 0.08, "Zr20": 0.06, "Zr12": 0.04}}]}, "top": {"iao_charges": {"H251": 0.0, "H252": -0.06, "Zr2": 1.28, "Zr17": 1.5, "Zr12": 1.48}, "localised orbitals over the valence edge of amorphous ZrO₂": [{"eV": 3.22, "spin": "both", "filling": 1.0, "largest_shares": {"Zr2": 0.22, "H251": 0.17, "Zr17": 0.15, "Zr12": 0.09}}, {"eV": 5.13, "spin": "both", "filling": 0.0, "largest_shares": {"Zr2": 0.1, "Zr17": 0.08, "Zr20": 0.05, "Zr12": 0.04}}]}, "end": {"iao_charges": {"H251": -0.26, "H252": -0.21, "Zr2": 1.53, "Zr17": 1.51, "Zr12": 1.55}, "localised orbitals over the valence edge of amorphous ZrO₂": [{"eV": 0.82, "spin": "both", "filling": 1.0, "largest_shares": {"H252": 0.25, "H251": 0.24, "O100": 0.09, "Zr17": 0.06}}]}}, "ends_in_HSE06": {"start": [{"atom": "H251", "bonds_angstrom": {"H252": 0.786}}, {"atom": "H252", "bonds_angstrom": {"H251": 0.786}}, {"atom": "Zr2", "bonds_angstrom": {"O48": 1.987, "O226": 2.114, "O221": 2.141, "O247": 2.195, "O50": 2.217}}, {"atom": "Zr17", "bonds_angstrom": {"O50": 2.089, "O201": 2.111, "O197": 2.116, "O85": 2.167, "O93": 2.321, "O81": 2.409}}, {"atom": "Zr12", "bonds_angstrom": {"O53": 2.084, "O104": 2.104, "O93": 2.136, "O64": 2.141, "O48": 2.153, "O54": 2.182}}], "end": [{"atom": "H251", "bonds_angstrom": {"Zr17": 1.995, "Zr12": 2.053}, "bond_angles_degrees": [120.1]}, {"atom": "H252", "bonds_angstrom": {"Zr2": 1.904, "Zr17": 2.041}, "bond_angles_degrees": [121.4]}, {"atom": "Zr2", "bonds_angstrom": {"H252": 1.904, "O48": 1.984, "O226": 2.064, "O247": 2.104, "O221": 2.114, "O50": 2.277}}, {"atom": "Zr17", "bonds_angstrom": {"H251": 1.995, "H252": 2.041, "O50": 2.075, "O197": 2.143, "O201": 2.178, "O85": 2.276, "O81": 2.41, "O93": 2.441}}, {"atom": "Zr12", "bonds_angstrom": {"H251": 2.053, "O53": 2.073, "O104": 2.111, "O93": 2.125, "O64": 2.165, "O48": 2.171, "O54": 2.2}}]}, "near_atoms_in_HSE06_angstrom": {"start": {"H252": [-0.07, 0.35, 0.09], "H251": [-0.65, 0.06, -0.37], "O242": [2.12, -0.39, 0.51], "Al172": [-1.36, 0.51, 1.74], "O100": [-1.42, -1.34, 1.48], "O196": [-0.79, 2.26, 1.29], "O64": [0.9, 1.48, -2.05], "O48": [0.7, -0.93, -2.39], "O96": [0.23, -0.01, 2.73], "Zr24": [2.33, 0.12, -1.47], "Zr2": [-0.54, -2.26, -1.59], "Al162": [1.92, 0.18, 2.17], "O81": [-2.8, 0.95, 0.66], "O247": [1.22, -2.92, -0.46], "Zr12": [-0.62, 0.55, -3.23], "Al148": [-2.23, 2.75, 0.26], "O117": [-1.23, 3.07, -1.21], "Zr17": [-3.41, -0.58, -1.1], "Al123": [-2.21, -2.93, 1.13], "O93": [-2.7, 0.83, -2.8], "O221": [-1.73, -3.64, -0.46], "O50": [-2.62, -2.07, -2.33], "O201": [-3.83, -2.06, 0.35], "O53": [-1.0, 2.51, -3.81], "O226": [-0.9, -3.46, -3.29], "O54": [0.87, 0.87, -4.79], "O104": [-1.17, -0.78, -4.77], "O197": [-5.0, 0.62, -0.38], "Zr15": [-2.82, -4.17, -2.21], "O85": [-4.92, -0.8, -2.64], "O82": [0.66, -5.45, -1.62]}, "top, those over 0.1 Å from the start": {"H252": [0.0, 0.0, 0.0], "H251": [-0.64, -0.09, -0.47], "O196": [-0.75, 2.2, 1.22]}, "end, those over 0.1 Å from the start": {"H252": [-1.49, -1.33, -0.44], "H251": [-1.44, 0.3, -1.35], "O242": [1.99, -0.42, 0.49], "O100": [-1.49, -1.29, 1.71], "O196": [-0.67, 2.12, 1.13], "O48": [0.58, -0.93, -2.3], "Zr2": [-0.44, -2.46, -1.55], "O247": [1.29, -3.0, -0.48], "Zr17": [-3.24, -0.52, -1.1], "O93": [-2.76, 0.93, -3.0], "O50": [-2.5, -1.97, -2.38]}}, "other_routes_in_r²SCAN": ["Its top lies 0.32 eV under the given one's, and in it H251–H252 doesn't change as named."], "run_times": ["r²SCAN relaxation in our DFT code (250 atoms): 46 s on 16 vCPUs (AMD EPYC).", "r²SCAN single point with a search for lower states in our DFT code, 5 runs (249 to 251 atoms): 138 to 758 s each on 16 vCPUs (AMD EPYC, Intel Xeon).", "sketches of the reaction's routes from a model of springs: 5 s on 2 vCPUs (AMD EPYC).", "searches for saddles and their ends with a learned potential, and not DFT (251 atoms): 34 s on one shared H100.", "r²SCAN single point in our DFT code, 3 runs (251 atoms): 42 to 89 s each on 16 vCPUs (AMD EPYC, Intel Xeon).", "r²SCAN relaxation of a reaction's end in our DFT code, 7 runs (249 to 251 atoms): 86 to 293 s each on 16 vCPUs (AMD EPYC, Intel Xeon).", "r²SCAN elastic band in our DFT code, 2 runs (251 atoms): 598 to 4,375 s each on 16 vCPUs (AMD EPYC, Intel Xeon).", "HSE06 relaxation in our DFT code (250 atoms): 357 s on 16 vCPUs (AMD EPYC).", "HSE06 single point with a search for lower states in our DFT code (250 atoms): 613 s on 32 vCPUs (AMD EPYC).", "HSE06 relaxation of a reaction's end in our DFT code, 2 runs (251 atoms): 465 to 982 s each on 16 vCPUs (Intel Xeon, Intel Xeon 6975P-C).", "HSE06 elastic band in our DFT code (251 atoms): 111 s on one H100.", "HSE06 single point with a search for lower states in our DFT code, 4 runs (249 to 251 atoms): 46 to 52 s each on one H100.", "HSE06 relaxation of a reaction's end in our DFT code (249 atoms): 17 s on one H100.", "HISS single point with a search for lower states in our DFT code, 4 runs (249 to 251 atoms): 55 to 104 s each on one H100.", "HISS single point with a search for lower states in our DFT code (250 atoms): 638 s on 32 vCPUs (AMD EPYC).", "RPBE single point with a search for lower states in our DFT code, 5 runs (249 to 251 atoms): 74 to 262 s each on 16 vCPUs (AMD EPYC, Intel Xeon).", "r²SCAN+rVV10 single point with a search for lower states in our DFT code, 5 runs (249 to 251 atoms): 220 to 673 s each on 16 vCPUs (AMD EPYC, Intel Xeon).", "r²SCAN displacements of hydrogen in our DFT code, 3 runs (251 atoms): 358 to 553 s each on 16 vCPUs (Intel Xeon)."]}